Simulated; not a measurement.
{"formula": "YAgAuSi2", "space_group": "I-4m2", "property": "orbital make-up of the electronic states", "method": {"name": "r²SCAN, with Löwdin's projections of the states", "program": "our DFT code", "known_error": "In our tests on 61 crystals, our DFT code and VASP agreed within 0.05 eV on a centre and 1 point on a share nine times in ten, but another choice of orbitals often changes a share by 10 to 60% of itself, and typically moves a centre by 0.1 eV, or by 0.3 for an early metal's d and 0.7 for a metal's p."}, "notes": ["Our DFT code projects the states on free atoms' orbitals, made orthogonal by Löwdin's method, and our own script averages over energy, so counts and shares are approximate.", "A shell's centre is the mean energy of the middle 80% of its filled states, over all its element's atoms, and its marks are the means around their 10% and 90% points. Its count includes its share of the bonds, so a formally empty shell has one too.", "Energies are from the Fermi level, and states are counted down to −12 eV, or −17 for Y 4d and Si 3p. A shell may have gaps between its marks, so its centre is a mean and needn't be a level. Weight in a distant band can pull a mark far out, and the centre too.", "Densities of states are of both spins, and are converged to about 5%, except beside narrow peaks and in dips. Those at the Fermi level are averaged over about 0.1 eV, so beside a steep edge they take in its tail.", "The rest of the states lies in shells that aren't named, such as most elements' outer s, or in no orbital, as between the atoms. Most metals' empty p shells aren't projected on, so their neighbours' counts and shares take in part of that weight.", "The d shell of Y is wide enough to take in part of the neighbours' states, so its weight in the filled states and at the Fermi level can be too high.", "These states are calculated without spin–orbit coupling, which would split Au 5d."], "values": {"filled_shells": {"Y 4d": {"electrons_per_atom": 2.2, "centre_eV": -2.9, "lower_mark_eV": -8.2, "upper_mark_eV": -0.5}, "Ag 4d": {"electrons_per_atom": 9.7, "centre_eV": -5.94, "lower_mark_eV": -7.3, "upper_mark_eV": -4.2}, "Au 5d": {"electrons_per_atom": 9.6, "centre_eV": -5.84, "lower_mark_eV": -7.3, "upper_mark_eV": -3.7}, "Si 3p": {"electrons_per_atom": 3.2, "centre_eV": -4.04, "lower_mark_eV": -7.7, "upper_mark_eV": -1.1}}, "states_at_the_fermi_level_per_eV_per_atom": 0.2, "mean_states_per_eV_per_atom_in_ranges_from_the_fermi_level": {"−1.5 to 0 eV": 0.3, "−0.3 to 0 eV": 0.23, "0 to 0.3 eV": 0.18, "0 to 1.5 eV": 0.28}, "shares_at_the_fermi_level_percent": {"Y 4d": 38, "Si 3p": 37, "Au 5d": 6, "Ag 4d": 5, "the rest": 14}, "states_at_the_fermi_level_per_eV_per_atom_of_its_element": {"Y 4d": 0.37, "Ag 4d": 0.047, "Au 5d": 0.06, "Si 3p": 0.18}}, "structure": {"cell": {"a": 4.177, "c": 10.484}, "sites": [["Y", "2a", 0, 0, 0], ["Ag", "2c", 0, 0.5, 0.25], ["Au", "2d", 0, 0.5, 0.75], ["Si", "4e", 0, 0, 0.3911]], "relaxed_in": "r²SCAN", "starting_structure": "a calculated one from the Open Quantum Materials Database"}, "ground_state": {"method": "r²SCAN", "program": "our DFT code", "energy_above_hull_meV_per_atom": 31, "magnetic_order": "none"}, "notes_on_the_results": {"notes": ["Within 1.5 eV of the Fermi level the density of states, per eV and atom and averaged over about 0.1 eV, is highest (0.48) at the lower end of that range. Within 1.5 eV of the Fermi level it is lowest (0.17) at +0.35 eV."]}, "run_times": {"this_property": ["Our DFT code, r²SCAN single point with density of states (5 atoms, 9×9×9 k-mesh, 17×17×17 k-mesh for the density of states): 42 s on 4 vCPUs (AMD EPYC)."]}}